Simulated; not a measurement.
{"formula": "Mg2Sn2As3P", "space_group": "C2", "property": "point defect", "of": {"defect": "P vacancy"}, "method": {"name": "HSE06 supercell at one k-point, with the atoms held where r²SCAN+rVV10 left them after a search in PBEsol, and corrected for its size", "program": "VASP 6.6.1, with our DFT code for the band gap and the permittivities, and pydefect 0.10.1 for the correction", "known_error": "Seven anion vacancies' levels were 0.5 eV from measured ones on average."}, "notes": ["Charges from +3 to −1 were calculated, in a supercell of 48 atoms whose images lie 11.2 Å apart. There, at one mean-value k-point, away from Γ, VASP relaxed 13 defect structures with PBEsol, and then, with r²SCAN+rVV10, the best at each charge that the defect held. A relaxation stops, often at its first step in the second functional, once it is predicted to gain under 4 meV more in the first or 8 meV in the second, and that gain is counted. One that runs out of steps may have up to 50 meV left. The size correction (after Kumagai and Oba) uses a static permittivity of 11.3 to 12.2 by axis.", "The remaining notes are on the crystal's structure and ground state.", "The gap in r²SCAN+rVV10 is typically 20 to 30% too narrow, by our tests."], "caution": "Some of these results are doubtful; see the notes after them.", "structure": {"cell": {"a": 13.186, "b": 6.044, "c": 6.004, "beta": 116.86}, "sites": [["Mg", "4c", 0.121, 0, 0.8629], ["Sn", "4c", 0.1242, 0.5105, 0.3777], ["As", "2a", 0, 0.2578, 0], ["As", "4c", 0.2502, 0.2579, 0.7533], ["P", "2b", 0, 0.7493, 0.5]], "relaxed_in": "r²SCAN+rVV10", "starting_structure": "a calculated one from the Open Quantum Materials Database"}, "values": {"host_band_gap_eV": 1.49, "stable_charges": [1, 0, -1], "transition_levels": [{"charges": "+1/0", "above_valence_band_eV": 0.7, "below_conduction_band_eV": 0.79}, {"charges": "0/-1", "above_valence_band_eV": 0.88, "below_conduction_band_eV": 0.61}]}, "ground_state": {"method": "r²SCAN+rVV10", "program": "our DFT code", "energy_above_hull_meV_per_atom": 2, "magnetic_order": "none"}, "notes_on_the_results": {"notes": ["VASP then ran HSE06 on four of the defect's structures and on the perfect cell, with the atoms held. Those are the states that were stable in r²SCAN or might become so, and the hybrid hasn't tested any other charge. The valence-band top is the perfect cell's highest level, moved by r²SCAN's step from its k-point to the true top, and the gap of 1.5 eV is HSE06's by our DFT code. These values leave out spin–orbit coupling, which narrows the ground state's gap by 0.05 eV.", "As the Fermi level rises through the gap, the defect's charge goes from +1 to 0, then −1. (+1/0) lies 0.70 eV above the valence-band top and 0.79 eV below the conduction-band bottom. (0/−1) lies 0.88 eV above the valence-band top and 0.61 eV below the conduction-band bottom.", "Counting from the valence-band top, the study from r²SCAN+rVV10's energies, in the same gap, has (+1/0) at 0.63 eV; (0/−1) at 0.85 eV.", "At a charge of +1, its 2 nearest Sn (at first 2.53 Å away) move about 0.25 Å inwards, and its 2 nearest Mg (at first 2.54 Å away) move about 0.25 Å outwards. At a charge of 0, with one unpaired electron and 64% of the atoms' spin on two Sn and two As, its 2 nearest Sn (at first 2.53 Å away) move about 0.25 Å inwards, and its 2 nearest Mg (at first 2.54 Å away) move about 0.05 Å inwards. At a charge of −1, its 2 nearest Sn (at first 2.53 Å away) move about 0.3 Å inwards, and its 2 nearest Mg (at first 2.54 Å away) move about 0.2 Å inwards.", "The charge 0 is stable by only 0.09 eV, which is within this method's error, so it may not be stable at all."]}, "run_times": {"this_property": ["Our DFT code, r²SCAN single point, 2 runs (8 atoms): 10 s (50 k-points) and 17 s (200 k-points) on 4 vCPUs (AMD EPYC).", "Our DFT code, r²SCAN single point with band energies, 3 runs (8 atoms): from 8 s (50 k-points, bands at 5 k-points) to 20 s (50 k-points, bands at 106 k-points) on 4 vCPUs (AMD EPYC), summing to 47 s.", "Our DFT code, HSE06 single point with band energies (8 atoms, 75 k-points, bands at 3 k-points): 2.0 min on 16 vCPUs (AMD EPYC).", "Our DFT code, r²SCAN DFPT Γ-point phonons, permittivity and Born charges with their ground state (8 atoms, 120 k-points, 8×8×8 k-mesh for the density and further k-points of its own for the field's response): 2.8 min on 16 vCPUs (AMD EPYC).", "pydefect, finite-size charge corrections, 17 runs: 2 to 4 s each on 4 vCPUs (AMD EPYC), summing to 37 s.", "Its runs, timed or not, include those on the perfect crystal, and the semilocal search for the defect's structures."]}}